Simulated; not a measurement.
{"formula": "SrSbF", "space_group": "P2_1/m", "property": "relaxed structure and formation energy", "method": {"name": "r²SCAN+rVV10", "program": "dft"}, "notes": ["A learned potential took the relaxation's first steps, and DFT finished it. No distortion of lower symmetry was looked for, except any that an order of spins or orbitals brings, so the crystal may be unstable against one.", "The values with spin–orbit coupling rest on a further run, with no atom moved. All the others leave it out.", "The hull is built from a list of measured and predicted phases of these elements, in the same method. Most of those were relaxed by a learned potential and then loosely by DFT, which in a few left the potential's cell as it was.", "The states at the Fermi level are averaged over about 0.1 eV.", "The formation energy is relative to fcc Sr (ferromagnetic in r²SCAN+rVV10, unlike the real metal; the moments lower that metal by about 8 meV per Sr atom), rhombohedral Sb and F₂ molecules.", "Our list of phases has no other structure of this formula, so none was compared."], "values": {"formation_energy_eV_per_atom": -2.476, "energy_above_hull_meV_per_atom": 75, "cohesive_energy_eV_per_atom": 4.35, "band_gap_eV": 0.0, "states_at_fermi_level_per_eV_per_atom": 0.12, "unenhanced_sommerfeld_coefficient_mJ_per_K2_per_mol_of_atoms": 0.29, "density_g_per_cm3": 5.06, "volume_Å3_per_atom": 24.99, "magnetic_order": "none", "formation_energy_with_spin_orbit_eV_per_atom": -2.476, "band_gap_with_spin_orbit_eV": 0.0, "states_at_fermi_level_with_spin_orbit_per_eV_per_atom": 0.13, "dimensions_of_bonding": 3, "is_polar": false, "nearest_neighbours_Å": {"Sr–F": 2.53, "Sb–Sb": 2.96}, "neighbours": {"Sr": "4 F (2 at 2.53 and 2 at 2.54 Å) and 4 Sb (1 at 3.42, 1 at 3.43 and 2 at 3.44 Å)", "Sb": "4 Sb (2 at 2.96 and 2 at 3.24 Å) and 4 Sr (1 at 3.42, 1 at 3.43 and 2 at 3.44 Å)", "F": "4 Sr (2 at 2.53 and 2 at 2.54 Å) [FSr₄ tetrahedron, angles 104 to 120°]"}, "lowest_mixture_of_other_formulas": [{"formula": "SrF2", "space_group": "Fm-3m", "share_of_atoms": 0.5, "formation_energy_eV_per_atom": -4.284, "structure_is_from": "the Materials Project"}, {"formula": "SrSb2", "space_group": "P2_1/m", "share_of_atoms": 0.5, "formation_energy_eV_per_atom": -0.818, "structure_is_from": "the Materials Project"}], "energy_above_that_mixture_meV_per_atom": 75}, "structure": {"cell": {"a": 4.359, "b": 4.393, "c": 7.833, "beta": 91.63}, "sites": [["Sr", "2e", 0.2426, 0.25, 0.3371], ["Sb", "2e", 0.7274, 0.25, 0.9999], ["F", "2e", 0.7514, 0.25, 0.5005]], "relaxed_in": "r²SCAN+rVV10", "before_relaxation": {"source": "a calculated one from the Alexandria database", "space_group": "P2_1/m", "cell": {"a": 4.399, "b": 4.449, "c": 7.957, "beta": 91.37}, "sites": [["Sr", "2e", 0.2436, 0.25, 0.3349], ["Sb", "2e", 0.7296, 0.25, 0.9995], ["F", "2e", 0.7511, 0.25, 0.5004]]}}, "notes_on_the_results": {"notes": ["Through its 4 F, Sr shares edges with 4 Sr, and corners with 4 Sr (Sr–F–Sr 119 to 120°). That count leaves out Sb.", "No moments survive from a start with parallel spins.", "Its electrons could fill whole bands, but these overlap the next by at least 0.77 eV."], "on_the_method": {"known_error": "On compounds with a large volume per atom in our tests, it missed measured formation enthalpies by 0.06 eV per atom and volumes by 1.7% on average. Its competing phases and elements may have used any of our builds. Put on one zero, their energies agreed within 0.13 meV per atom in nine of ten, but about one magnetic run in fifty ended in another state."}}, "run_times": {"relaxation_and_ground_state": ["The learned potential PET-MAD, first guess at the structure, which DFT may not use (6 atoms): 9 s on 4 vCPUs (Intel Xeon).", "r²SCAN+rVV10 single point, 3 runs (6 atoms): from 8 s (216 k-points, light settings) to 12 s (64 k-points, spin-polarised) on 4 vCPUs (AMD EPYC), summing to 30 s.", "r²SCAN+rVV10 single point (6 atoms, 576 k-points): 8 s on 16 vCPUs (AMD EPYC).", "r²SCAN+rVV10 relaxation (6 atoms, 240 k-points, 8 steps): 11 s on 16 vCPUs (AMD EPYC).", "r²SCAN+rVV10 single point with band energies (6 atoms, 300 k-points, bands at 393 k-points): 9 s on 16 vCPUs (AMD EPYC).", "r²SCAN+rVV10 single point with density of states (6 atoms, 140 k-points, 1,120-point k-mesh for the density of states): 8 s on 16 vCPUs (AMD EPYC).", "r²SCAN+rVV10+SOC single point with density of states (6 atoms, 140 k-points, 1,120-point k-mesh for the density of states): 25 s on 16 vCPUs (AMD EPYC).", "Together these used 19 vCPU-minutes."]}}